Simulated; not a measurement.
{"formula": "Zr3Mo4", "space_group": "I4/mmm", "property": "optical response and colour of a metal", "method": {"name": "r²SCAN", "program": "dft", "known_error": "In our tests on 21 metals, its reflectance near 633 nm missed the measured one by 4 percentage points in the median, but by 19 to 28 in copper, TiN and AuAl₂, and in an earlier test by 38 in VN."}, "notes": ["The spectrum is that of independent particles, without local fields or spin–orbit coupling. The free electrons' damping isn't calculated, but taken as 0.1 eV. The transitions between bands are smeared by 0.1 eV, and their lifetimes, which would smooth peaks and dips, are left out.", "A reflectance is a flat surface's at normal incidence, and the colour is that of its mirror reflection in daylight. They and ε are means over polarisations. The film is free-standing and has that mean ε, and the sunlight is AM1.5G. The sphere is far smaller than the wavelength, and a value for a range is a mean over photon energy.", "The lowest plasmon is taken as the first energy at which ε₁ rises through zero with an ε₂ under 2, or under 5 if that zero is sharp. The strongest peak of energy loss can lie far higher. Over 8 eV ε₁ often grazes zero, so the plasmon can be many eV wide, and another zero could have counted. Its energy hasn't been tested against measurement."], "structure": {"cell": {"a": 3.222, "c": 24.826}, "sites": [["Zr", "2a", 0, 0, 0], ["Zr", "4e", 0, 0, 0.295], ["Mo", "4e", 0, 0, 0.131], ["Mo", "4e", 0, 0, 0.426]], "relaxed_in": "r²SCAN", "starting_structure": "a calculated one from the Alexandria database"}, "values": {"unscreened_plasma_energy_of_free_electrons_eV": 4.81, "least_unscreened_plasma_energy_over_polarisations_eV": 3.72, "polarisation_of_plasmon_and_onset": "across c", "lowest_plasmon_eV": 12.27, "interband_onset_eV": null, "reflectance_percent": {"450 nm": 58, "550 nm": 60, "633 nm": 62, "650 nm": 61}, "permittivity_at_633_nm": {"ε1": 0.24, "ε2": 34}, "interband_ε2": {"0.5 eV": 92, "0.75 eV": 56, "1 eV": 39, "1.25 eV": 32, "1.5 eV": 32, "2 eV": 33, "3 eV": 20, "5 eV": 14}, "colour_CIELAB": {"L*": 82, "a*": 0, "b*": 2, "C*": 2}, "sunlight_absorbed_by_an_opaque_piece_percent": 36, "daylight_through_a_10_nm_film_percent": 14, "width_of_hyperbolic_range_eV": 0.0, "absorption_of_a_small_sphere_in_water_um2_per_um3": {"400 to 700 nm": 10, "700 to 1350 nm": 4.0}, "mean_interband_ε2_from_800_to_2500_nm": 46}, "ground_state": {"method": "r²SCAN", "program": "dft", "energy_above_hull_meV_per_atom": 96, "magnetic_order": "none"}, "notes_on_the_results": {"notes": ["The free electrons' plasma energy is 4.81 eV (5.3 across c and 3.7 along c). The plasmon is given for light polarised across c, where the crystal conducts best. That polarisation's ε₁ first rises through zero at 1.41 eV, but with an ε₂ of 31 that is too damped to count as a plasmon. The lowest zero that is sharp, or has little loss, is the plasmon at 12.27 eV.", "For light polarised across c, the ε₂ of the transitions between bands is already over 1 at 0.3 eV, the lowest energy that is looked at, so no onset is given. A clear window, in which it stays under 1 just above the plasmon, is looked for only where the plasmon lies under 5 eV.", "At 633 nm, by axis, ε is −1.3 + 34i across c and 3.3 + 34i along c. Depending on the polarisation, it reflects 63% across c and 60% along c, a contrast of 2 points by the unrounded values.", "The absorption of a small sphere of it in water has no strong, clear peak between 0.5 and 5 eV, but rises to 33 μm² per μm³ by 5 eV. The sphere's plasmon needs ε₁ near −3.5 and a small ε₂.", "From 3.05 eV to 3.75 eV, ε₁ is negative for one polarisation and positive for another, and that is the widest of several such stretches. But to count as hyperbolic it has to be larger in size than ε₂ in both, and no such range is 0.05 eV wide. Within that stretch it comes nearest at 3.47 eV, where ε is −1.5 + 19i across c and 1.6 + 20i along c."]}, "run_times": {"this_property": ["r²SCAN single point with independent-particle optics (7 atoms, 484 k-points, 242-point k-mesh for the optics, 122 bands, k·p interpolation between the k-points): 2.0 min on 4 vCPUs (Intel Xeon)."]}}